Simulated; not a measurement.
{"formula": "K3As2Br6Cl3", "space_group": "P-3m1", "property": "Bader charges", "method": {"name": "r²SCAN+rVV10, with Bader's analysis of the density", "program": "our DFT code", "known_error": "In our tests on over 100 crystals, our DFT code's and VASP's mean charges of an element differed by 0.01 e in the median, and by about 0.3 e at most, in perchlorates, where our DFT code's match a calculation with all the electrons."}, "notes": ["A Bader charge is not an oxidation state: in a salt it's usually smaller, and in an alloy it also counts how the atoms share the space.", "Our own script averages the atoms' charges, and gives any maximum of the density on a bond between two like atoms of a non-metal or metalloid to those atoms.", "The remaining notes are on the crystal's structure and ground state.", "The gap of a halide in r²SCAN+rVV10 is typically 25 to 35% too narrow, by our tests."], "caution": "The crystal's structure or ground state is in some doubt; see the notes after the results.", "structure": {"cell": {"a": 7.309, "c": 9.047}, "sites": [["K", "1a", 0, 0, 0], ["K", "2d", "1/3", "2/3", 0.2911], ["As", "2d", "1/3", "2/3", 0.8165], ["Br", "6i", 0.1678, 0.8322, 0.6702], ["Cl", "3e", 0.5, 0, 0]], "relaxed_in": "r²SCAN+rVV10", "starting_structure": "a calculated one, made by putting other elements into a structure from the Materials Project or the Crystallography Open Database and relaxing it with the learned potential PET-OMat"}, "values": {"mean_charges_e": {"K": 0.89, "As": 1.13, "Br": -0.49, "Cl": -0.67}, "mean_basin_volumes_Å3": {"K": 23.7, "As": 15.0, "Br": 37.5, "Cl": 30.8}}, "ground_state": {"method": "r²SCAN+rVV10", "program": "our DFT code", "energy_above_hull_meV_per_atom": 6, "magnetic_order": "none"}, "notes_on_the_results": {"notes": ["The remaining notes are on the crystal's structure and ground state.", "The crystal's strongest bonds, judged by their lengths, formed layers before its relaxation, and now form a three-dimensional network."]}, "run_times": {"this_property": ["Our DFT code, r²SCAN+rVV10 single point with Bader charges (14 atoms, 100 k-points): 29 s on 4 vCPUs (Intel Xeon)."]}}